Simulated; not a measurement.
{"formula": "Ti8GeBi2", "space_group": "C2/m", "property": "orbital make-up of the electronic states", "method": {"name": "r²SCAN, with Löwdin's projections of the states", "program": "our DFT code", "known_error": "In our tests on 61 crystals, our DFT code and VASP agreed within 0.05 eV on a centre and 1 point on a share nine times in ten, but another choice of orbitals often changes a share by 10 to 60% of itself, and typically moves a centre by 0.1 eV, or by 0.3 for an early metal's d and 0.7 for a metal's p."}, "notes": ["Our DFT code projects the states on free atoms' orbitals, made orthogonal by Löwdin's method, and our own script averages over energy, so counts and shares are approximate.", "A shell's centre is the mean energy of the middle 80% of its filled states, over all its element's atoms, and its marks are the means around their 10% and 90% points. Its count includes its share of the bonds, so a formally empty shell has one too.", "Energies are from the Fermi level, and states are counted down to −17 eV. A shell may have gaps between its marks, so its centre is a mean and needn't be a level. Weight in a distant band can pull a mark far out, and the centre too.", "Densities of states are of both spins, and are converged to about 5%, except beside narrow peaks and in dips. Those at the Fermi level are averaged over about 0.1 eV, so beside a steep edge they take in its tail.", "The rest of the states lies in shells that aren't named, such as most elements' outer s, or in no orbital, as between the atoms. Most metals' empty p shells aren't projected on, so their neighbours' counts and shares take in part of that weight.", "These states are calculated without spin–orbit coupling, which would split Bi 6p.", "The remaining notes are on the crystal's structure and ground state.", "r²SCAN can give a metal moments that are too large, or that the real one lacks, and can choose the wrong order."], "caution": "The crystal's structure or ground state is in some doubt; see the notes after the results.", "structure": {"cell": {"a": 15.948, "b": 4.774, "c": 5.251, "beta": 94.75}, "sites": [["Ti", "4i", 0.0852, 0, 0.5389], ["Ti", "4i", 0.1659, 0, 0.1079], ["Ti", "4i", 0.2655, 0, 0.6645], ["Ti", "4i", 0.4583, 0, 0.7462], ["Ge", "2a", 0, 0, 0], ["Bi", "4i", 0.3496, 0, 0.2084]], "relaxed_in": "r²SCAN", "starting_structure": "a calculated one from the Alexandria database"}, "values": {"filled_shells": {"Ti 3d": {"electrons_per_atom": 3.0, "centre_eV": -1.42, "lower_mark_eV": -3.9, "upper_mark_eV": -0.4}, "Ge 4s": {"electrons_per_atom": 1.4, "centre_eV": -9.17, "lower_mark_eV": -9.4, "upper_mark_eV": -6.2}, "Ge 4p": {"electrons_per_atom": 3.3, "centre_eV": -3.06, "lower_mark_eV": -5.2, "upper_mark_eV": -1.2}, "Bi 6s": {"electrons_per_atom": 1.6, "centre_eV": -12.22, "lower_mark_eV": -12.6, "upper_mark_eV": -9.4}, "Bi 6p": {"electrons_per_atom": 3.7, "centre_eV": -4.07, "lower_mark_eV": -5.5, "upper_mark_eV": -1.9}}, "states_at_the_fermi_level_per_eV_per_atom": 0.65, "mean_states_per_eV_per_atom_in_ranges_from_the_fermi_level": {"−1.5 to 0 eV": 1.08, "−0.3 to 0 eV": 0.49, "0 to 0.3 eV": 0.93, "0 to 1.5 eV": 1.07}, "shares_at_the_fermi_level_percent": {"Ti 3d": 90, "Bi 6p": 2, "Ge 4p": 1, "the rest": 7}, "states_at_the_fermi_level_per_eV_per_atom_of_its_element": {"Ti 3d": 0.81, "Ge 4s": 0.009, "Ge 4p": 0.069, "Bi 6s": 0.012, "Bi 6p": 0.074}}, "ground_state": {"method": "r²SCAN", "program": "our DFT code", "energy_above_hull_meV_per_atom": 80, "magnetic_order": "ferrimagnetic"}, "notes_on_the_results": {"notes": ["Within 1.5 eV of the Fermi level the density of states, per eV and atom and averaged over about 0.1 eV, is highest (1.71) at −0.95 eV. It stays above half of that from −1.78 to −0.53 eV, which reaches beyond those 1.5 eV. Within 1.5 eV of the Fermi level it is lowest (0.47) at −0.20 eV.", "The remaining notes are on the crystal's structure and ground state.", "In its magnetic order, a distortion shifts atoms by up to 0.01 Å, which is averaged out in the structure that is given."]}, "run_times": {"this_property": ["Our DFT code, r²SCAN single point with density of states (11 atoms, 448 k-points, 2,548-point k-mesh for the density of states, spin-polarised): 10 min on 16 vCPUs (Intel Xeon)."]}}